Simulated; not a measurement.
{"step": "N2H4* + Br* → NH2NH* + HBr*", "face": "Mo(321)", "about": "Part of a network of reactions for the thermal atomic layer deposition of Mo on itself. The slab was cut from the crystal at rev-vdW-DF2's lattice (a = 3.149 Å), and is 8.2 Å thick, with its lowest 45% of atoms held. It has narrow (110) terraces, between close-packed steps. In rev-vdW-DF2's tests of this slab with Cl, CO and an adatom, a finer k-mesh than the energies' moved an energy of adsorption by up to 0.02 eV (0.9%), a wider cell (where the site was the same) by 0.010 eV (0.5%), and more held layers by 0.007 eV (0.4%), where the percentages are of those energies' mean size.", "method": "Plane-wave PAW DFT in our DFT code. rev-vdW-DF2 made the structures and vibrations, from starts that learned potentials proposed, and r²SCAN+rVV10, optB88-vdW and RPBE are single points on those structures. optB88-vdW is close kin to rev-vdW-DF2, so their agreement shows little, and RPBE has no dispersion, so it binds large fragments too weakly. A star marks what is adsorbed. Each fragment is alone in its cell on a clean face, where a film that grows is crowded and rough. Energies are electronic, with no zero-point energy unless they say so. The slab is Mo66, with its lowest 30 atoms held, in a cell of 1.11 nm² by 25 Å, with a dipole correction. Its k-mesh is 2×2 shifted for structures and 3×3 for energies, which are extrapolated from a Gaussian smearing of 0.2 eV. Each energy had a search for lower electronic states. rev-vdW-DF2's also tested for a magnet, and the other methods have spin only where it found one. Wavenumbers are with the slab held still, so by the reduced mass the stretch of a bond to one of its atoms is too low, by up to about half where that atom is much the lighter. Reactants and products are each at their lowest found, and apart, from runs that aren't among those timed here. Atoms count as bonded within 1.22 times the sum of their covalent radii plus 0.1 Å, and hollows of different stacking aren't told apart.", "search": "The learned potential PET-MAD began 18 scans and 40 guesses with the bonds half made, and refined the lowest, which it also tried at 24 other places. Another learned potential climbed from 32 copies of the lowest tops. DFT tried 2 of the lowest paths, and a lower one may exist. Moves between sites and conformers are taken to be faster than the step. One calculator jumped between all these structures, which is the likely cause of any warning on its trajectory's energy.", "known_errors": ["Against 15 barriers of small molecules on Ru, Rh, Ir and NiAl, derived from measurements (three are those of functionals that match molecular beams, one of them RPBE), the mean absolute error was 0.41 eV (46% of the mean size) in rev-vdW-DF2, 0.50 (55%) in r²SCAN+rVV10, 0.35 (39%) in optB88-vdW and 0.16 (18%) in RPBE. On average rev-vdW-DF2 put the 7 from the gas 0.56 eV (77%) too low, the 5 splittings on the surface 0.29 eV (31%) too low and the 3 recombinations 0.28 eV (22%) too high. In rev-vdW-DF2, 29 differences between them of over 0.2 eV (0.87 on average) were 58% off, and 86% had the right sign. So rev-vdW-DF2 missed our pass mark (0.2 eV and 25%, with differences under 50% off and 85% right in sign). RPBE met it. Trends between faces are barely tested. No measured case had a halogen, a precursor or a large ligand, or was on Mo or a silicide.", "A random 162 steps were searched again on PET-MAD alone, about three times as hard and from another seed. In rev-vdW-DF2 its top was over 0.1 eV lower (about 14% of a typical barrier) in 24, and that much higher in 11. Only 10 of the lower ones were converged saddles that lead to the products, and those were at most 0.5 eV lower.", "As a test of the program alone, VASP made r²SCAN+rVV10 single points on the same structures for 1099 steps of smaller fragments without spin. Its barriers differed from our DFT code's by a mean 0.004 eV (0.6% of their mean size), and by at most 0.03."], "outcome": "The top is a saddle that was converged on DFT's forces, with a negative curvature along its mode. DFT relaxations from its two sides gave the structures before and after it. Those could stop at 0.05 eV/Å, so either may be a shelf and no true minimum.", "top_above_the_reactants_eV": {"rev-vdW-DF2": 2.01, "r²SCAN+rVV10": 2.21, "optB88-vdW": 2.0, "RPBE": 2.16, "range": "0.21 eV, 10% of their mean size (0.21 eV without RPBE)"}, "reaction_energy_eV": {"rev-vdW-DF2": 1.59, "r²SCAN+rVV10": 1.74, "optB88-vdW": 1.62, "RPBE": 1.74, "range": "0.15 eV, 9% of their mean size (0.15 eV without RPBE)", "signs": "agree"}, "rates": {"about": "By transition-state theory, at kT/h over the highest in free energy of the top and the two sides, with no tunnelling, diffusion or count of equivalent paths. Where two fragments meet, a constant is per site, and is to be multiplied by both coverages. The adsorbate's atoms vibrate harmonically on a rigid slab, with imaginary modes and those under 50 cm⁻¹ raised to that, which understates the entropy of what is loosely bound.", "°C": [200, 300, 400], "forward": {"rev-vdW-DF2_zero_point_change_to_the_top_eV": -0.19, "rev-vdW-DF2_prefactor_over_the_top_at_300_°C_per_s": "7.3e+12", "log10_rate_constant_per_s": {"rev-vdW-DF2": [-6.6, -3.1, -0.7], "r²SCAN+rVV10": [-8.7, -4.9, -2.2], "optB88-vdW": [-6.5, -3.1, -0.7], "RPBE": [-8.3, -4.5, -1.9], "range": [2.2, 1.8, 1.5], "range_without_RPBE": [2.2, 1.8, 1.5]}}, "backward": {"rev-vdW-DF2_zero_point_change_to_the_top_eV": -0.03, "rev-vdW-DF2_prefactor_over_the_top_at_300_°C_per_s": "8.8e+12", "log10_rate_constant_per_s": {"rev-vdW-DF2": [8.8, 9.6, 10.1], "r²SCAN+rVV10": [8.3, 9.2, 9.8], "optB88-vdW": [9.2, 9.9, 10.4], "RPBE": [8.8, 9.5, 10.1], "range": [0.9, 0.7, 0.6], "range_without_RPBE": [0.9, 0.7, 0.6]}}}, "in_rev-vdW-DF2": {"apart": {"N2H4*": "N to 1 Mo (×2)", "Br*": "Br to 2 Mo", "HBr*": "Br to 2 Mo", "NH2NH*": "N to 2 Mo; N to 1 Mo"}, "along_the_path": {"before": {"eV_against_the_top_on_the_structures_mesh": -1.73, "parting_N4–H6_Å": 1.03, "forming_H6–Br7_Å": 2.92, "bonded": "N to 1 Mo (×2); Br to 3 Mo"}, "top": {"eV_against_the_top_on_the_structures_mesh": 0.0, "parting_N4–H6_Å": 2.51, "forming_H6–Br7_Å": 1.51, "bonded": "N to 1 Mo (×2); Br to 2 Mo"}, "after": {"eV_against_the_top_on_the_structures_mesh": -0.03, "parting_N4–H6_Å": 3.21, "forming_H6–Br7_Å": 1.53, "bonded": "N to 1 Mo (×2); Br to 2 Mo"}}, "at_the_top": {"bonds_to_the_slab_Å": {"N1–Mo(s)": [2.25], "N4–Mo(s)": [2.03], "Br7–Mo(s)": [2.74, 2.89]}, "own_bonds_Å": {"N1–H2": 1.03, "N1–H3": 1.03, "N1–N4": 1.44, "N4–H5": 1.03, "H6–Br7": 1.51}, "bader_charge_e": -0.57, "bader_charges_e": {"N1": -0.74, "H2": 0.38, "H3": 0.35, "N4": -0.81, "H5": 0.35, "H6": 0.09, "Br7": -0.19}, "work_function_eV": {"clean": 4.45, "with_it": 3.54}, "d_band_centre_of_the_bonded_atoms_when_clean_eV": -0.18, "largest_move_of_a_slab_atom_Å": 0.21, "wavenumbers_cm-1": "128i 47 73 98 134 187 279 347 382 475 496 584 922 1057 1187 1303 1558 1860 3230 3320 3338", "structure_Å": "N1 0.00 0.00 2.04; H2 0.75 0.71 2.00; H3 0.15 -0.59 2.87; N4 -1.31 0.61 2.04; H5 -1.46 1.18 2.87; H6 -2.16 -1.71 2.46; Br7 -2.72 -2.82 1.60; Mo(s) 0.08 -1.05 0.05; Mo(s) -2.08 0.94 0.19; Mo(s) -1.05 -3.39 -0.69; Mo(s) -3.04 -1.43 -0.74"}}, "run_times": ["a search for a fragment's poses with the learned potential PET-MAD (72 atoms): 180 s on 16 vCPUs (AMD EPYC).", "a search for a step's saddles with the learned potential PET-MAD (73 atoms): 1,186 s on 16 vCPUs (AMD EPYC).", "rev-vdW-DF2 search for a saddle and its ends in our DFT code, with the learned potential PET-MAD choosing the steps, 2 runs (73 atoms): 381 to 4,078 s each on 16 vCPUs (AMD EPYC, Intel Xeon).", "rev-vdW-DF2 relaxation of a slab in our DFT code (66 atoms): 29 s on 16 vCPUs (AMD EPYC).", "rev-vdW-DF2 single point on a slab in our DFT code, with a search for lower electronic states, 3 runs (66 to 73 atoms): 16 to 436 s each on 16 vCPUs (AMD EPYC).", "r²SCAN+rVV10 single point on a slab in our DFT code, with a search for lower electronic states, 2 runs (66 to 73 atoms): 117 to 161 s each on 16 vCPUs (AMD EPYC).", "optB88-vdW single point on a slab in our DFT code, with a search for lower electronic states, 2 runs (66 to 73 atoms): 36 to 65 s each on 16 vCPUs (AMD EPYC).", "RPBE single point on a slab in our DFT code, with a search for lower electronic states, 2 runs (66 to 73 atoms): 34 to 56 s each on 16 vCPUs (AMD EPYC).", "searches for saddles and their ends with a learned potential, and not DFT (73 atoms): 10 s on one shared H100.", "rev-vdW-DF2 force constants of an adsorbate by finite differences in our DFT code, 2 runs (73 atoms): 227 to 407 s each on 16 vCPUs (AMD EPYC)."]}